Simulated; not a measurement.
{"property": "how strain changes a hop's barrier", "host": "polar Hf0.5Zr0.5O2 with its cations ordered", "formula": "HfZrO4", "defect": "an interstitial Pt", "symbol": "Pt_i", "method": "Plane-wave PAW DFT, in a supercell of 144 sites with one k-point away from Γ, Gaussian smearing of 0.01 eV and no symmetry, at 0 K and without vibrations, dispersion or spin–orbit coupling. The starts are the lowest form and the highest saddle of the lowest path for long-range travel that a search with elastic bands had found in r²SCAN, without strain and with an older build. r²SCAN relaxed the atoms to 0.005 eV/Å without strain, and to 0.01 at each strain of the series. The saddle, to twice those forces, came from a minimum-mode search that tested its curvature and order once but not its ends, and was mostly followed by relaxations across that mode and our own Newton steps along it. HSE06 and PBEsol each moved the atoms again, without strain. Each method has its own lattice and elastic constants, and its cutoff's middle is 570 eV in r²SCAN, 510 eV in HSE06 and 510 eV in PBEsol. Each relaxed cell was searched for lower electronic states. A strained one starts from the unstrained structure and magnetic order, so another form may come lower under strain. Dipoles come from the stress less the perfect supercell's, averaged over the defect's own symmetry.", "known_error": "This kind missed its check against measurements. The main methods missed five measured migration volumes, all small, by 93% of their mean size on average. Only one was in a host with a gap, germanium, where r²SCAN has the right sign but over twice the size. No saddle's anisotropy was checked. A migration volume can depend on the supercell's size, mostly in oxides and Ge. In r²SCAN a larger supercell changed 13 of 77 migration volumes by over 10% and 0.5 Å³, with a median of 19% among those. Ten of them were among the 32 in oxides, and two among the five in Ge.", "definitions": "Strain and stress are positive in tension. The conventional cell's a lies along x and its b in the plane of x and y, and tensors are listed as xx, yy, zz, yz, xz and xy. The elastic dipole is minus the formation energy's slope in the strain, with the atoms' chemical potentials fixed. The relaxation volume is that energy's slope in the pressure, where 1 Å³ is 6.24 meV/GPa. It's the crystal's change of volume at a fixed number of sites. An atom's listed neighbours are only its nearest, and may leave out bonds that are over about a tenth longer. The barrier is the saddle's energy over the lowest form's, which needn't lie beside it, and leaves out the defect's formation. The migration dipole is the saddle's less the mean over the lowest form's orientations, and a positive migration volume means that pressure raises the barrier. Under biaxial strain the crystal is a film on the named plane with a free face, and under uniaxial stress a bar along the named direction with free sides, both by linear elasticity.", "notes": ["Another saddle on the path lay within 0.15 eV of this one, and could become the highest under strain.", "Another form lay within 0.15 eV of the lowest, and could fall below it under strain.", "This charge needn't be the stable one at a given Fermi level.", "The series changes the barrier by more than the margin at which the search met another path's top. No such rival was strained, so at the larger strains this needn't be the barrier to travel.", "Without strain, one such path runs only along one line, or any equivalent one, and the search found none as low that spreads further."], "host_crystal": {"space_group": "Pc", "a_b_c_Å": {"r²SCAN": [5.265, 5.051, 5.078], "HSE06": [5.256, 5.046, 5.072], "PBEsol": [5.242, 5.034, 5.056]}, "β_in_r²SCAN_degrees": 90.2, "volume_per_atom_Å3": {"r²SCAN": 11.25, "HSE06": 11.21, "PBEsol": 11.12}, "bulk_modulus_GPa": {"r²SCAN": 214, "HSE06": 215, "PBEsol": 215}, "elastic_constants_in_r²SCAN_GPa": {"C11": 374, "C12": 143, "C13": 108, "C15": -1, "C22": 404, "C23": 130, "C25": 3, "C33": 395, "C35": 2, "C44": 92, "C46": -2, "C55": 89, "C66": 130}, "band_gap_eV": {"r²SCAN": 4.47, "HSE06": 5.63, "PBEsol": 3.93}, "gap_under_pressure_meV_per_GPa": {"r²SCAN": 13.0, "HSE06": 10.9, "PBEsol": 14.0}}, "lowest_form": {"charge": 0, "net_spin_μB": 0, "structure_in_r²SCAN": {"point_group_within_0.1_Å": "1", "in_words": "One Pt lies between the sites, with 2 O at 1.94 to 2.08 Å, 1 Hf at 2.46 Å, 2 Zr at 2.71 to 2.78 Å and 2 Hf at 2.77 to 2.78 Å. One O has 1 Pt at 1.94 Å, 1 Hf at 2.06 Å, 1 Zr at 2.13 Å and 1 Zr at 2.65 Å, and lies 0.94 Å from a site of O, which in the perfect crystal has 3 neighbours at a mean 2.11 Å. The host's other largest moves are Hf by 0.91 Å, O by 0.51 Å, O by 0.39 Å and O by 0.35 Å.", "nearest_atoms_Å": ["O 0.12 0.70 -0.66", "Pt -0.12 -0.70 0.66", "Hf 0.88 1.88 0.85", "O -0.53 -2.23 2.01", "Zr 0.55 -0.93 -1.96", "O -0.46 -2.61 -0.72", "Hf -2.51 -0.54 1.20", "O 1.55 0.68 -2.75", "Zr -2.01 1.78 -1.80", "O -1.44 0.04 2.94", "Zr 0.51 -0.86 3.36", "Hf 0.90 -3.29 0.73"]}, "Bader_charges_and_volumes_in_r²SCAN": "Pt -0.07 e and 17.5 Å³; O -1.16 e and 10.2 Å³; the perfect host's Hf +2.73 e and 9.8 Å³; the perfect host's O -1.36 e and 12.0 Å³; the perfect host's Zr +2.70 e and 9.9 Å³", "elastic_dipole_eV": {"r²SCAN": [25.3, 30.5, 33.3, 1.4, -4.6, 0.0], "HSE06": [25.5, 30.6, 33.5, 1.5, -4.7, 0.2], "PBEsol": [24.6, 29.4, 32.0, 1.3, -4.3, 0.0]}, "relaxation_volume_Å3": {"r²SCAN": 22.2, "HSE06": 22.1, "PBEsol": 21.5}}, "saddle": {"charge": 0, "net_spin_μB": 0, "structure_in_r²SCAN": {"point_group_within_0.1_Å": "1", "in_words": "One Pt lies between the sites, with 4 O at 2.10 to 2.26 Å, 1 Hf at 2.49 Å, 1 Zr at 2.56 Å, 2 Hf at 2.72 to 2.83 Å and 1 Zr at 3.02 Å. One O has 1 Hf at 2.06 Å, 2 Zr at 2.08 to 2.19 Å, 1 Pt at 2.10 Å and 3 O at 2.39 to 2.43 Å, and lies 0.87 Å from a site of O, which in the perfect crystal has 4 neighbours at a mean 2.19 Å. The host's other largest moves are O by 0.41 Å, Hf by 0.40 Å, O by 0.31 Å and O by 0.31 Å.", "nearest_atoms_Å": ["O 0.00 0.84 -0.63", "Pt 0.00 -0.84 0.63", "Hf -0.62 1.76 1.11", "Zr 1.73 1.61 -1.49", "O -1.66 -2.06 0.10", "O 0.79 0.28 2.32", "Zr -1.01 -0.75 -1.73", "O 1.34 -2.65 0.46", "O 1.22 2.63 0.38", "O 0.70 0.23 -2.86", "O -2.37 0.42 -0.35", "Hf 2.42 -0.87 1.17", "Hf -0.57 -3.58 1.04", "Zr -0.89 -0.76 3.52"]}, "Bader_charges_and_volumes_in_r²SCAN": "Pt -0.06 e and 16.9 Å³; O -1.19 e and 9.7 Å³", "elastic_dipole_eV": {"r²SCAN": [32.2, 31.3, 27.2, -1.9, 7.0, -2.3], "HSE06": [31.9, 30.5, 27.1, -2.0, 7.3, -2.2], "PBEsol": [31.2, 28.9, 26.1, -1.9, 6.6, -2.0]}, "relaxation_volume_Å3": {"r²SCAN": 22.5, "HSE06": 22.1, "PBEsol": 21.3}}, "hop": {"largest_moves_between_its_ends": "Pt by (0.8, 0.2, -1.2) Å, O by (0.1, 0.2, -0.9) Å and O by (-0.6, 0.5, -0.2) Å", "barrier_eV": {"r²SCAN": 0.87, "HSE06": 0.81, "PBEsol": 0.74}, "migration_dipole_eV": {"r²SCAN": [7.0, 0.7, -6.1, -1.9, 11.6, -2.3], "HSE06": [6.5, -0.2, -6.4, -2.0, 12.0, -2.2], "PBEsol": [6.6, -0.5, -5.9, -1.9, 10.9, -2.0]}, "migration_volume_Å3": {"r²SCAN": 0.3, "HSE06": 0.0, "PBEsol": -0.2}, "slopes_of_the_barrier": {"meV_per_%_of_biaxial_strain": {"(0 0 1)": {"r²SCAN": -114, "HSE06": -98, "PBEsol": -100}}, "meV_per_%_of_strain_under_uniaxial_stress": {"[1 0 0]": {"r²SCAN": -81, "HSE06": -77, "PBEsol": -82}}}, "classical_rates_with_an_assumed_prefactor_of_1e13_per_s": {"at_400_°C": {"log10_of_hops_per_s": {"r²SCAN": 6.5, "HSE06": 6.9, "PBEsol": 7.4}, "factor_at_1_GPa_of_pressure": {"r²SCAN": 0.96, "HSE06": 1.0, "PBEsol": 1.0}, "range_of_the_methods_in_decades": 0.9}}}, "agreement_of_the_methods": "Each of the defect's volumes and slopes has 3 methods. Of the 4 that aren't close to zero, they agree on every sign, and their range is a median 6% of the largest size.", "series_in_r²SCAN": {"hydrostatic_pressure": {"volume_change_%": [-1.5, 0.0, 1.5], "pressure_GPa": [3.35, 0.0, -3.07], "lowest_form": {"change_in_formation_energy_meV": [450, 0, -439], "mean_distance_from_Pt_to_its_2_nearest_O_Å": [2.009, 2.012, 2.015]}, "saddle": {"change_in_formation_energy_meV": [457, 0, -445], "mean_distance_from_Pt_to_its_4_nearest_O_Å": [2.155, 2.166, 2.178]}, "barrier_eV": [0.874, 0.867, 0.861]}, "biaxial_strain_on_(0 0 1)": {"strain_%": [-2.0, -1.0, 0.0, 1.0, 2.0], "stress_GPa": [-10.07, -4.84, 0.0, 4.34, 8.03], "volume_change_per_unit_strain": 1.4, "lowest_form": {"change_in_formation_energy_meV": [704, 356, 0, -358, -715], "mean_distance_from_Pt_to_its_2_nearest_O_Å": [2.011, 2.011, 2.012, 2.014, 2.016]}, "saddle": {"change_in_formation_energy_meV": [956, 475, 0, -468, -926], "mean_distance_from_Pt_to_its_4_nearest_O_Å": [2.147, 2.156, 2.166, 2.177, 2.19]}, "barrier_eV": [1.119, 0.987, 0.867, 0.758, 0.656]}, "uniaxial_stress_along_[1 0 0]": {"strain_%": [-1.0, 0.0, 1.0], "stress_GPa": [-3.23, 0.0, 3.01], "volume_change_per_unit_strain": 0.53, "lowest_form": {"change_in_formation_energy_meV": [98, 0, -105], "mean_distance_from_Pt_to_its_2_nearest_O_Å": [2.015, 2.012, 2.009]}, "saddle": {"change_in_formation_energy_meV": [183, 0, -184], "mean_distance_from_Pt_to_its_4_nearest_O_Å": [2.165, 2.166, 2.168]}, "barrier_eV": [0.952, 0.867, 0.789]}}, "run_times": ["r²SCAN relaxation and search for lower states of the perfect supercell, in the DFT code (144 atoms): 185 s on 8 vCPUs (AMD EPYC).", "r²SCAN relaxation and search for lower states, in the DFT code (145 atoms): 291 s on 8 vCPUs (AMD EPYC).", "r²SCAN relaxations and searches for lower states under strain of the perfect supercell, in the DFT code, 3 runs (144 atoms): 378 to 863 s each on 8 vCPUs (AMD EPYC).", "r²SCAN relaxations and searches for lower states under strain, in the DFT code (145 atoms): 5,853 s on 8 vCPUs (Intel Xeon).", "r²SCAN saddle search and search for lower states, in the DFT code (145 atoms): 3,003 s on 8 vCPUs (Intel Xeon).", "r²SCAN saddle searches and searches for lower states under strain, in the DFT code (145 atoms): 5,124 s on 8 vCPUs (Intel Xeon).", "HSE06 relaxation and search for lower states of the perfect supercell, in the DFT code (144 atoms): 38 s on one H100.", "HSE06 relaxation and search for lower states, in the DFT code (145 atoms): 1,782 s on 16 vCPUs (Intel Xeon).", "HSE06 saddle search and search for lower states, in the DFT code (145 atoms): 1,175 s on 16 vCPUs (AMD EPYC).", "PBEsol relaxation and search for lower states of the perfect supercell, in the DFT code (144 atoms): 92 s on 8 vCPUs (AMD EPYC).", "PBEsol relaxation and search for lower states, in the DFT code (145 atoms): 251 s on 8 vCPUs (Intel Xeon).", "PBEsol saddle search and search for lower states, in the DFT code (145 atoms): 406 s on 8 vCPUs (Intel Xeon)."]}